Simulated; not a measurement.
{"formula": "RbY2CuS4", "space_group": "Cmcm", "property": "band gap under pressure", "method": {"name": "r²SCAN, from cells of slightly less and more volume with the shape and atoms relaxed, at 0 K", "program": "dft", "known_error": "In our tests of r²SCAN on nine mostly stiff crystals without moments, the gap's dE/d ln V was on average 1.0 eV from the measured one and its dE/dP 7 meV per GPa, though a soft crystal's error per GPa can be many times that."}, "notes": ["The remaining notes are on the crystal's structure and ground state.", "r²SCAN puts Cu's and Ag's filled d levels too high, so such a compound's gap is typically 0.6 to 1.1 eV too narrow, and can close."], "values": {"gap_slope_with_pressure_meV_per_GPa": -36.7, "gap_slope_with_log_volume_eV": 2.13, "least_direct_gap_slope_with_log_volume_eV": 1.69, "hydrostatic_bulk_modulus_GPa": 58.1}, "structure": {"cell": {"a": 3.975, "b": 13.706, "c": 13.747}, "sites": [["Rb", "4c", 0, 0.107, 0.25], ["Y", "8f", 0, 0.3656, 0.0618], ["Cu", "4c", 0, 0.8343, 0.25], ["S", "4a", 0, 0, 0], ["S", "4c", 0, 0.424, 0.25], ["S", "8f", 0, 0.2601, 0.6092]], "relaxed_in": "r²SCAN", "starting_structure": "a calculated one from the Materials Cloud three-dimensional crystals database, as copied in the data set Massive Atomic Diversity"}, "ground_state": {"method": "r²SCAN", "program": "dft", "energy_above_hull_meV_per_atom": 0, "band_gap_eV": 1.22, "magnetic_order": "none"}, "notes_on_the_results": {"notes": ["With 2% less and more volume (steps of 0.02 in ln V), and the shape and atoms relaxed, the pressure changes by +1.22 and −1.11 GPa, which is a bulk modulus of 58.1 GPa. Each 1% of volume changes a by 0.29%, b by 0.38% and c by 0.32%.", "The r²SCAN gap changes by −42 meV when squeezed and by +43 meV when stretched, so dE/d ln V is 2.13 eV and dE/dP is −36.7 meV per GPa.", "The least direct gap changes by −33 meV when squeezed and by +34 meV when stretched, so its dE/d ln V is 1.69 eV and its dE/dP is −29.0 meV per GPa."]}, "run_times": {"this_property": ["r²SCAN relaxation in a fixed cell, 6 runs (16 atoms, 96 k-points): from 10 s (1 step) to 22 s (5 steps) on 16 vCPUs (AMD EPYC), summing to 1.7 min.", "r²SCAN single point with band energies, 3 runs (16 atoms, 24 k-points, bands at 31 k-points): 17 to 23 s each on 4 vCPUs (AMD EPYC), summing to 63 s.", "Together these used 31 vCPU-minutes."]}}